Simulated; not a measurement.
{"formula": "IrP3", "space_group": "Im-3", "property": "point defect", "of": {"defect": "C on P's site"}, "method": {"name": "r²SCAN supercell at one k-point, searched from several starting structures in PBEsol, corrected for its size, and set against HSE06's band edges", "program": "VASP 6.6.1, with our DFT code for the band edges and the permittivity, and pydefect 0.10.1 for the correction", "known_error": "Twenty-four acceptors' levels were 0.26 eV from measured ones on average, and mostly too deep; formation energies were 0.5 eV off for Schottky and Frenkel pairs, nearly all in halides, and a like calculation of neutral oxygen vacancies was 0.8 eV off."}, "notes": ["Charges from +1 to −1 were calculated, in a supercell of 64 atoms whose images lie 11.4 Å apart. There, at one mean-value k-point, away from Γ, VASP relaxed six defect structures with PBEsol, and then, with r²SCAN, the best at each charge that the defect held. A relaxation stops, often at its first step in the second functional, once it is predicted to gain under 4 meV more in the first or 8 meV in the second, and that gain is counted. One that runs out of steps may have up to 50 meV left. The size correction (after Kumagai and Oba) uses a static permittivity of 15.9.", "This method can miss carriers that trap themselves on low-spin Co in its oxides, so it may miss one on Ir here, and a shallow level may in truth be deep.", "Only the nearest neighbours are listed, so longer bonds may be left out."], "caution": "The crystal's structure or ground state is in some doubt; see the notes after the results.", "structure": {"cell": {"a": 8.043}, "sites": [["Ir", "8c", 0.25, 0.25, 0.25], ["P", "24g", 0, 0.1392, 0.3542]], "relaxed_in": "r²SCAN", "starting_structure": "a calculated one from the Materials Project"}, "values": {"host_band_gap_eV": 0.72, "stable_charges": [0, -1], "transition_levels": [{"charges": "0/-1", "above_valence_band_eV": 0.01, "below_conduction_band_eV": 0.71, "kind": "shallow acceptor"}], "formation_energy_with_fermi_level_at_valence_band_top_eV": {"0": 2.62, "-1": 2.63}, "formation_energy_with_fermi_level_in_mid_gap_eV": 2.27, "growth_for_these_energies": {"favours_the_defect": "most", "chemical_potentials_from_elements_at_0_K_eV": {"C": 0.0, "P": -0.5}, "in_equilibrium_with": ["elemental C", "solid IrP₂ from the Materials Project"]}}, "ground_state": {"method": "r²SCAN", "program": "our DFT code", "energy_above_hull_meV_per_atom": 0, "magnetic_order": "none"}, "notes_on_the_results": {"notes": ["Aligned by the mean electrostatic potential, HSE06's valence-band top lies 0.25 eV below r²SCAN's, and its conduction-band bottom 0.16 eV above r²SCAN's, whose gap is 0.31 eV with the supercell's settings. These values leave out spin–orbit coupling, which widens the ground state's gap by 0.06 eV. Unless it is said below, a deep level stays put while those edges move, so its depth changes by that edge's shift.", "The level (0/−1) is shallow: no deeper state of its hole was found by a search that began in PBEsol, and a hydrogen-like model with a calculated band mass of 0.16 free-electron masses binds it by under 0.01 eV.", "At a charge of −1, it has 2 P at 1.94 to 2.04 Å and 2 Ir at 2.35 Å, where P had 2 P at 2.24 to 2.35 Å and 2 Ir at 2.35 Å.", "The remaining notes are on the crystal's structure and ground state.", "In r²SCAN, a gap as narrow as this crystal's is often half the real one, or less."]}, "run_times": {"this_property": ["Our DFT code, r²SCAN single point (16 atoms, 32 k-points): 8 s on 4 vCPUs (AMD EPYC).", "Our DFT code, HSE06 single point with band energies (16 atoms, 4×4×4 k-mesh, bands at 2 k-points): 63 s on 16 vCPUs (AMD EPYC).", "Our DFT code, r²SCAN single point with band energies (16 atoms, 5×5×5 k-mesh, bands at 4 k-points): 10 s on 4 vCPUs (AMD EPYC).", "Our DFT code, r²SCAN DFPT Γ-point phonons, permittivity and Born charges with their ground state (16 atoms, 6×6×6 k-mesh, further k-points of its own for the field's response): 79 s on 16 vCPUs (AMD EPYC).", "pydefect, finite-size charge corrections, 5 runs: 2 to 3 s each on 4 vCPUs, summing to 11 s.", "Its runs, timed or not, include those on the perfect crystal, and any on an element, but not those behind its hull of competing phases."]}}